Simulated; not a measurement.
{"formula": "Cd(NH3)2S", "space_group": "C2/c", "property": "orbital make-up of the electronic states", "method": {"name": "r²SCAN+rVV10, with Löwdin's projections of the states", "program": "our DFT code", "known_error": "In our tests on 61 crystals, our DFT code and VASP agreed within 0.05 eV on a centre and 1 point on a share nine times in ten, but another choice of orbitals often changes a share by 10 to 60% of itself, and typically moves a centre by 0.1 eV, or by 0.3 for an early metal's d and 0.7 for a metal's p."}, "notes": ["Our DFT code projects the states on free atoms' orbitals, made orthogonal by Löwdin's method, and our own script averages over energy, so counts and shares are approximate.", "A shell's centre is the mean energy of the middle 80% of its filled states, over all its element's atoms, and its marks are the means around their 10% and 90% points. Its count includes its share of the bonds, so a formally empty shell has one too.", "What a shell has below the lowest energy that is counted, as in the 2s bands of N, O and F, is left out, so its count can be short.", "In our tests against measurement (in arXiv:1505.05245 and arXiv:2007.11150), r²SCAN put the d states of Zn and Cd 1.6 to 3.2 eV too high.", "Energies are from the valence-band top, and states are counted down to −12 eV, or −17 for Cd 4d. A shell may have gaps between its marks, so its centre is a mean and needn't be a level. Weight in a distant band can pull a mark far out, and the centre too.", "The shares of the highest filled and the lowest empty state are means over any states that are degenerate with them. Those within 0.3 eV can differ, since a flatter band nearby can outweigh that state.", "The remaining notes are on the crystal's structure and ground state.", "The gap in r²SCAN+rVV10 is typically 20 to 30% too narrow, by our tests."], "caution": "Some of these results are doubtful; see the notes after them.", "structure": {"cell": {"a": 10.157, "b": 7.059, "c": 5.67, "beta": 81.79}, "sites": [["Cd", "4e", 0, 0.1641, 0.25], ["N", "8f", 0.1694, 0.387, 0.1828], ["H", "8f", 0.1269, 0.4818, 0.7152], ["H", "8f", 0.2031, 0.3841, 0.0058], ["H", "8f", 0.2476, 0.1253, 0.7343], ["S", "4e", 0, 0.8131, 0.25]], "relaxed_in": "r²SCAN+rVV10", "starting_structure": "a calculated one from the Alexandria database"}, "values": {"filled_shells": {"Cd 4d": {"electrons_per_atom": 10.0, "centre_eV": -7.53, "lower_mark_eV": -8.1, "upper_mark_eV": -6.7}, "N 2p": {"electrons_per_atom": 4.4, "centre_eV": -6.45, "lower_mark_eV": -8.6, "upper_mark_eV": -2.8}, "H 1s": {"electrons_per_atom": 0.5, "centre_eV": -7.9, "lower_mark_eV": -8.9, "upper_mark_eV": -6.1}, "S 3p": {"electrons_per_atom": 5.2, "centre_eV": -1.16, "lower_mark_eV": -3.3, "upper_mark_eV": -0.3}}, "shares_within_0.3_eV_of_the_valence_band_top_percent": {"S 3p": 84, "N 2p": 7, "Cd 4d": 5, "H 1s": 1, "the rest": 4}, "shares_within_0.3_eV_of_the_conduction_band_bottom_percent": {"H 1s": 24, "S 3p": 7, "N 2p": 1, "the rest": 67}, "shares_of_the_highest_filled_state_percent": {"S 3p": 83, "N 2p": 8, "Cd 4d": 5, "H 1s": 1, "the rest": 2}, "shares_of_the_lowest_empty_state_percent": {"H 1s": 25, "S 3p": 5, "the rest": 69}}, "ground_state": {"method": "r²SCAN+rVV10", "program": "our DFT code", "energy_above_hull_meV_per_atom": 38, "magnetic_order": "none"}, "notes_on_the_results": {"notes": ["The rest of the states lies in shells that aren't named, such as most elements' outer s, or in no orbital, as between the atoms. At the conduction-band bottom it is so large that the named shells are a poor description. Most metals' empty p shells aren't projected on, so their neighbours' counts and shares take in part of that weight."]}, "run_times": {"this_property": ["Our DFT code, r²SCAN+rVV10 single point with density of states (20 atoms, 5×5×5 k-mesh, 10×10×10 k-mesh for the density of states): 25 s on 16 vCPUs (Intel Xeon)."]}}